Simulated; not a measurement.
{"fragment": "MoCp2", "formula": "MoC10H10", "abbreviations": {"Cp": "cyclopentadienyl, C5H5"}, "face": "Mo(111)", "about": "Part of a network of reactions for the thermal atomic layer deposition of Mo on itself. The slab was cut from the crystal at rev-vdW-DF2's lattice (a = 3.149 Å), and is 9.7 Å thick, with its lowest 50% of atoms held. In rev-vdW-DF2 its surface energy is 8% above that of the lowest face that was tried, (110). In rev-vdW-DF2's tests of this slab with Cl, CO and an adatom, a finer k-mesh than the energies' moved an energy of adsorption by up to 0.03 eV (1.5%), a wider cell (where the site was the same) by 0.010 eV (0.6%), and more held layers by 0.06 eV (3.7%), where the percentages are of those energies' mean size.", "method": "Plane-wave PAW DFT. rev-vdW-DF2 made the structures and vibrations, from starts that learned potentials proposed, and r²SCAN+rVV10, optB88-vdW and RPBE are single points on those structures. optB88-vdW is close kin to rev-vdW-DF2, so their agreement shows little, and RPBE has no dispersion, so it binds large fragments too weakly. A star marks what is adsorbed. Each fragment is alone in its cell on a clean face, where a film that grows is crowded and rough. Energies are electronic, with no zero-point energy unless they say so. The slab is Mo108, with its lowest 54 atoms held, in a cell of 1.55 nm² by 27.5 Å, with a dipole correction. Its k-mesh is 2×2 shifted for structures and 2×2 shifted for energies, which are extrapolated from a Gaussian smearing of 0.2 eV. Each energy had a search for lower electronic states. rev-vdW-DF2's also tested for a magnet, and the other methods have spin only where it found one. Free molecules and solids were relaxed in rev-vdW-DF2 too, in cells and meshes of their own, and each method has one cutoff for them and the slab. Atoms count as bonded within 1.22 times the sum of their covalent radii plus 0.1 Å, and hollows of different stacking aren't told apart. Wavenumbers are with the slab held still, so by the reduced mass the stretch of a bond to one of its atoms is too low, by up to about half where that atom is much the lighter.", "search": "The learned potential PET-MAD relaxed 112 starts, which were made by docking it at random sites. It then tried 96 changes to the lowest. Another learned potential relaxed 144 more starts. DFT relaxed 4 of the proposed structures.", "known_errors": ["Against 9 binding energies of H, O and small molecules on Ru, Rh and Ir, derived from measurements, the mean absolute error was 0.33 eV (29% of the mean size) in rev-vdW-DF2, 0.49 (43%) in r²SCAN+rVV10, 0.33 (29%) in optB88-vdW and 0.29 (25%) in RPBE. In rev-vdW-DF2, all of them were too strong. RPBE's error is mostly that of NH₃ and two alkanes, which it binds too weakly or not at all. In rev-vdW-DF2, 7 differences between them of over 0.2 eV (0.61 on average) were 25% off, and 100% had the right sign. So rev-vdW-DF2 missed our pass mark (0.2 eV and 25%, with differences under 50% off and 85% right in sign). Trends between faces are barely tested. No measured case had a halogen, a precursor or a large ligand, or was on Mo or a compound.", "In all 26 whole reactions that were checked against tabulated enthalpies (of metal halides, carbonyls and RuO₄), all four methods put the way from the gaseous precursor to the film too far uphill, by a mean 1.6 to 1.9 eV a molecule (47% to 57% of the mean size). Their spread doesn't show this error, and how it's shared among the steps is unknown.", "A random 75 early fragments were searched again, about three times as hard and from another seed. In rev-vdW-DF2 that found a state over 0.1 eV lower (3% of a mean formation energy) in 6 of them, by at most 0.8 eV. The larger ones among them had had about 50 to 65 starts on PET-MAD, where later ones have 112."], "first_starts_that_became_something_else_on_PET-MAD": {"MoH(cyclo[CCHCHCHCH])(Cp)*": 11, "Mo(cyclo[CCHCHCHCH])(Cp)* + H*": 6, "MoH2(cyclo[CCCHCHCH])(Cp)*": 3, "Mo(Cp)* + (Cp)*": 1, "others": 2}, "formation_energy_eV": {"reaction": "Mo(solid) + 10 CH4(g) → MoCp2* + 15 H2(g)", "rev-vdW-DF2": 7.55, "r²SCAN+rVV10": 8.58, "optB88-vdW": 7.7, "RPBE": 11.03, "range": "3.48 eV, 40% of their mean size (1.03 eV without RPBE)", "signs": "agree"}, "in_rev-vdW-DF2": {"bonded": "Mo to 7 Mo; C to 1 Mo (×7); C to 2 Mo (×2); H to 1 Mo", "bonds_to_the_slab_Å": {"Mo1–Mo(s)": [2.53, 2.63, 2.67, 2.78, 3.03, 3.04, 3.1], "C2–Mo(s)": [2.5], "C6–Mo(s)": [2.57, 2.62], "C8–Mo(s)": [2.23, 2.4], "H9–Mo(s)": [2.12], "C10–Mo(s)": [2.37], "C12–Mo(s)": [2.4], "C14–Mo(s)": [2.35], "C16–Mo(s)": [2.37], "C18–Mo(s)": [2.38], "C20–Mo(s)": [2.42]}, "own_bonds_Å": {"Mo1–C2": 2.57, "Mo1–C4": 2.17, "C2–C4": 1.46, "Mo1–C6": 2.55, "C4–C6": 1.46, "C6–C8": 1.5, "C2–C10": 1.44, "C8–C10": 1.48, "Mo1–C12": 2.63, "C12–C14": 1.43, "C14–C16": 1.43, "C16–C18": 1.43, "C12–C20": 1.44, "C18–C20": 1.42}, "bader_charge_e": -1.19, "bader_charges_e": {"Mo1": 0.37, "C2": -0.21, "C4": -0.22, "C6": -0.26, "C8": -0.31, "C10": -0.18, "C12": -0.2, "C14": -0.13, "C16": -0.17, "C18": -0.12, "C20": -0.16}, "work_function_eV": {"clean": 4.27, "with_it": 3.71}, "d_band_centre_of_the_bonded_atoms_when_clean_eV": -0.16, "largest_move_of_a_slab_atom_Å": 0.36, "wavenumbers_cm-1": "78 90 114 118 141 146 165 188 195 204 238 253 274 313 343 550 557 560 599 652 693 722 740 742 743 748 789 799 814 832 840 841 869 902 969 973 979 985 1015 1030 1037 1046 1085 1135 1188 1232 1260 1299 1314 1326 1339 1385 1393 2560 2907 3058 3065 3073 3088 3100 3116 3129 3135", "poses_and_their_eV_above_it_on_the_structures_mesh": [["Mo to 7 Mo; C to 1 Mo (×7); C to 2 Mo (×2); H to 1 Mo", 0.0], ["Mo to 7 Mo; C to 1 Mo (×6); C to 2 Mo (×3); H to 1 Mo", 0.47]], "structure_Å": "Mo1 0.00 0.00 0.94; C2 0.66 -1.92 2.52; H3 -0.12 -2.38 3.11; C4 1.13 -0.55 2.71; H5 0.90 0.07 3.58; C6 2.33 -0.42 1.89; H7 3.07 0.37 2.10; C8 2.82 -1.78 1.51; H9 3.82 -2.04 1.98; C10 1.68 -2.68 1.84; H11 1.82 -3.75 1.96; C12 -1.99 0.51 2.59; H13 -1.58 -0.44 2.94; C14 -3.38 0.72 2.29; H15 -4.14 -0.05 2.26; C16 -3.58 2.12 2.14; H17 -4.55 2.62 2.03; C18 -2.32 2.77 2.27; H19 -2.14 3.84 2.19; C20 -1.34 1.79 2.58; H21 -0.31 2.01 2.84; Mo(s) -0.03 0.06 -1.58; Mo(s) 0.03 2.65 -0.68; Mo(s) 2.29 -1.26 -0.59; Mo(s) -2.25 -1.25 -0.68; Mo(s) -2.21 1.36 0.36; Mo(s) -0.01 -2.52 0.18; Mo(s) 2.24 1.39 0.06; Mo(s) 4.57 -2.57 0.06"}, "notes_on_the_results": {"doubts": ["It has a ring that lies on the slab, and holds its Mo by only one carbon, so it's well on the way to splitting."]}, "run_times": ["a search for a fragment's poses with the learned potential PET-MAD (129 atoms): 2,123 s on 16 vCPUs (Intel Xeon).", "relaxations with a learned potential, and not DFT (129 atoms): 29 s on one shared H100.", "rev-vdW-DF2 relaxation of a slab, 5 runs (108 to 129 atoms): 110 to 743 s each on 16 vCPUs (AMD EPYC, Intel Xeon).", "rev-vdW-DF2 single point on a slab, with a search for lower electronic states, 3 runs (108 to 129 atoms): 54 to 739 s each on 16 vCPUs (AMD EPYC).", "r²SCAN+rVV10 single point on a slab, with a search for lower electronic states, 2 runs (108 to 129 atoms): 330 to 468 s each on 16 vCPUs (AMD EPYC, Intel Xeon).", "optB88-vdW single point on a slab, with a search for lower electronic states, 2 runs (108 to 129 atoms): 64 to 99 s each on 16 vCPUs (AMD EPYC).", "RPBE single point on a slab, with a search for lower electronic states, 2 runs (108 to 129 atoms): 70 to 77 s each on 16 vCPUs (AMD EPYC).", "rev-vdW-DF2 force constants of an adsorbate by finite differences in the DFT code, 4 runs (129 atoms): 1,461 to 8,612 s each on 16 vCPUs (Intel Xeon)."]}